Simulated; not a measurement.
{"material": "amorphous Sb₃₁As₂₆Se₃₂Te₁₁", "family": "infrared chalcogenide glasses", "design": {"base": "Se", "second": "Te", "second_percent": 11, "third": "Sb", "third_percent": 31, "fourth": "As", "fourth_percent": 26}, "nominal_atomic_percent": {"As": 26.0, "Sb": 31.0, "Se": 32.0, "Te": 11.0}, "method": "One cell of this glass, which learned potentials quenched from the melt and DFT then relaxed. One cell's values scatter about the glass's. The melts were cooled under a load, which was chosen to bring six trial glasses near their measured densities. So fast a quench leaves more disorder than a real glass has, and the composition may really crystallise or unmix. VASP then calculated the cells in r²SCAN+rVV10 at one k-point, without spin. A cell counts as relaxed if no force is over 0.15 eV/Å. A learned potential proposes how the ions follow a strain or a field, and directions in which it slides are pinned. That can leave one cell's modulus a fifth too high. The moduli are Voigt's averages, an upper bound. Neighbours are counted within 0.4 Å of the sum of their covalent radii but not across four-membered rings, and their means are over the atoms. The mean bond length averages each kind of bond's median. The formation energy is from the elements' crystals and molecules, whose runs had their own cutoff and k-meshes, with no correction. The electrons' responses are plain r²SCAN's. The spectrum is of independent electrons on a finer mesh, with the empty bands raised by HSE06's shift. Tauc's line is fitted where α is 100,000 to 400,000 per cm. The index is at 1550 nm, from that spectrum alone. The index leaves out the defects' absorption, below the Tauc gap or under 0.25 eV in r²SCAN. A nearly gapless cell's index can be a fifth from the others'.", "check_against_measurements": {"summary": "Against measurements on chalcogenide films and glasses, this method's mean error, and its root-mean-square error in a change, were: density 3% low and 4% (32 cases, and 1 with no value); Young's modulus 14% low and 20% (32 cases); index 7% high and 11% (18 cases); dielectric constant κ 4% high and 24% (8 cases, and 2 with no value); Tauc gap 22% low and 29% (27 cases). Over amorphous materials of all sorts, they were 1% high and 2% for 50 bond lengths, and 1% high and 13% for 53 coordination numbers. Between like materials the Tauc gap did no better than predicting no change. There were too few cases to judge dielectric constant κ. No formation energy or thermal conductivity was compared.", "properties": {"density": {"bar": "met", "least_change_taken_as_resolved": "10%"}, "Young's modulus": {"bar": "missed, with an error in a change of 20%, against a bar of 13% and 44% for predicting no change", "least_change_taken_as_resolved": "22%"}, "refractive index": {"bar": "missed, with an error in a change of 11%, against a bar of 3.5% and 22% for predicting no change", "least_change_taken_as_resolved": "13%"}, "mean bond length": {"bar": "missed, with an error in a change of 2.7% among films, against a bar of 2% and 22% for predicting no change", "least_change_taken_as_resolved": "4%"}, "mean coordination number": {"bar": "missed, with an error in a change of 13% (15% among films), against a bar of 10% and 69% for predicting no change", "least_change_taken_as_resolved": "17%"}}, "failed": {"Tauc gap, between like materials": "an error in a change of 29%, against a bar of 9% and 24% for predicting no change"}}, "atoms_in_the_cell": {"As": 26, "Sb": 30, "Se": 32, "Te": 11}, "density_g_per_cm3": 5.346, "youngs_modulus_gpa": 23.405, "mean_coordination": 2.747, "mean_bond_length_angstrom": 2.65, "formation_energy_ev_per_atom": -0.056, "bulk_modulus_gpa": 19.15, "shear_modulus_gpa": 9.028, "failures": [], "structure_from_the_learned_potential": {"cubic_cell_side_angstrom": 14.286, "positions_angstrom": {"As": [[6.748, 12.363, 5.898], [5.13, 9.169, 6.953], [4.8, 6.618, 9.363], [2.298, 1.87, 11.397], [7.742, 13.575, 4.009], [10.374, 10.521, 10.704], [8.116, 5.987, 12.177], [7.735, 13.617, 11.998], [4.345, 6.062, 12.694], [6.355, 6.965, 7.433], [6.497, 7.606, 10.931], [6.678, 10.236, 8.591], [12.073, 6.873, 9.104], [2.389, 3.835, 9.938], [6.197, 10.179, 4.942], [4.598, 5.275, 0.711], [8.493, 11.287, 7.252], [4.814, 4.13, 9.597], [4.377, 10.64, 13.991], [8.746, 13.01, 9.018], [5.55, 4.084, 11.93], [4.263, 2.175, 12.899], [7.937, 8.134, 8.985], [4.435, 11.586, 3.591], [11.107, 12.341, 9.196], [5.504, 10.227, 1.853]], "Sb": [[13.241, 3.067, 2.701], [11.254, 9.774, 3.665], [12.201, 6.132, 13.997], [9.005, 6.374, 3.748], [7.738, 11.817, 1.795], [1.556, 7.627, 7.669], [12.113, 9.152, 7.699], [9.033, 0.883, 7.465], [9.558, 8.38, 0.204], [13.803, 0.923, 9.092], [14.278, 6.789, 3.332], [0.725, 3.796, 6.13], [10.739, 5.4, 7.278], [9.878, 12.102, 12.828], [6.32, 4.019, 4.901], [2.434, 10.192, 4.692], [11.24, 1.893, 13.739], [3.528, 13.22, 13.63], [1.51, 13.929, 5.993], [4.937, 14.196, 7.43], [2.575, 8.591, 13.941], [12.813, 10.309, 11.945], [2.18, 12.226, 10.127], [10.221, 2.333, 9.71], [9.334, 2.028, 3.054], [5.489, 0.442, 3.106], [11.783, 13.48, 2.73], [5.543, 10.559, 11.406], [0.778, 3.32, 13.245], [0.367, 11.93, 1.277]], "Se": [[14.205, 5.852, 8.657], [11.83, 14.095, 10.677], [14.027, 8.612, 6.025], [1.144, 12.562, 12.53], [13.049, 5.081, 4.932], [8.07, 10.293, 13.464], [10.039, 7.343, 11.91], [6.664, 1.799, 8.033], [8.917, 3.81, 5.2], [12.387, 2.719, 7.884], [1.216, 2.443, 3.901], [8.793, 9.025, 2.935], [1.267, 9.506, 1.692], [2.801, 11.737, 6.838], [3.214, 9.817, 10.499], [3.202, 3.189, 0.587], [13.712, 1.316, 0.638], [4.209, 1.161, 5.209], [6.404, 6.423, 3.873], [6.395, 2.882, 2.531], [9.865, 14.257, 1.163], [9.652, 7.483, 6.044], [7.5, 6.724, 0.173], [13.53, 13.454, 7.224], [10.496, 12.251, 4.606], [11.682, 1.454, 4.305], [0.19, 5.363, 1.019], [13.579, 7.875, 12.6], [10.369, 3.693, 1.171], [11.921, 7.262, 2.5], [2.484, 1.118, 7.995], [3.454, 7.125, 1.685]], "Te": [[2.766, 5.82, 5.808], [8.669, 4.753, 9.1], [8.407, 1.848, 12.071], [11.649, 10.796, 1.063], [12.464, 3.996, 11.907], [6.543, 13.851, 0.14], [4.784, 13.316, 10.621], [0.006, 11.605, 4.104], [14.16, 10.023, 9.486], [1.901, 5.756, 11.708], [2.566, 13.595, 1.98]]}}, "structure_relaxed_by_dft": {"cubic_cell_side_angstrom": 14.36, "positions_angstrom": {"As": [[6.776, 12.375, 5.947], [5.143, 9.226, 7.078], [4.804, 6.634, 9.438], [2.294, 1.894, 11.501], [7.716, 13.628, 4.044], [10.42, 10.568, 10.679], [8.114, 6.054, 12.225], [7.732, 13.593, 12.112], [4.418, 6.036, 12.802], [6.34, 6.972, 7.48], [6.505, 7.641, 10.969], [6.809, 10.269, 8.624], [12.129, 6.959, 9.233], [2.41, 3.864, 10.052], [6.172, 10.192, 4.992], [4.673, 5.298, 0.781], [8.594, 11.346, 7.253], [4.844, 4.12, 9.691], [4.419, 10.693, 14.061], [8.816, 13.092, 9.009], [5.584, 4.052, 12.033], [4.233, 2.18, 13.031], [7.973, 8.108, 9.017], [4.452, 11.567, 3.677], [11.181, 12.417, 9.193], [5.536, 10.246, 1.863]], "Sb": [[13.292, 3.149, 2.646], [11.26, 9.798, 3.715], [12.359, 6.262, 14.025], [9.079, 6.457, 3.805], [7.76, 11.891, 1.858], [1.474, 7.651, 7.742], [12.16, 9.195, 7.775], [9.087, 0.884, 7.443], [9.572, 8.397, 0.216], [13.817, 0.965, 9.122], [14.342, 6.806, 3.353], [0.776, 3.709, 6.065], [10.817, 5.512, 7.352], [9.952, 12.1, 12.837], [6.512, 3.997, 4.986], [2.427, 10.187, 4.74], [11.241, 1.914, 13.799], [3.494, 13.252, 13.773], [1.549, 13.978, 6.041], [4.978, 14.358, 7.387], [2.611, 8.646, 14.083], [12.85, 10.35, 11.968], [2.241, 12.336, 10.249], [10.257, 2.366, 9.716], [9.39, 2.029, 2.989], [5.47, 0.466, 3.14], [11.893, 13.521, 2.633], [5.607, 10.698, 11.399], [0.733, 3.367, 13.333], [0.338, 11.96, 1.387]], "Se": [[14.224, 5.868, 8.753], [11.898, 14.177, 10.697], [14.025, 8.587, 6.064], [1.131, 12.591, 12.627], [13.165, 5.025, 4.95], [8.145, 10.344, 13.566], [10.035, 7.424, 11.965], [6.745, 1.846, 8.068], [9.147, 3.745, 5.134], [12.392, 2.778, 7.933], [1.259, 2.525, 3.751], [8.788, 9.045, 2.986], [1.308, 9.525, 1.78], [2.805, 11.762, 6.852], [3.25, 9.915, 10.613], [3.211, 3.286, 0.639], [13.754, 1.389, 0.552], [4.194, 1.318, 5.227], [6.479, 6.399, 3.938], [6.441, 2.896, 2.608], [9.999, 14.297, 1.024], [9.643, 7.559, 6.145], [7.501, 6.76, 0.156], [13.568, 13.631, 7.199], [10.564, 12.343, 4.505], [11.783, 1.457, 4.186], [0.251, 5.48, 0.986], [13.661, 7.89, 12.397], [10.352, 3.732, 1.13], [11.974, 7.244, 2.577], [2.546, 1.016, 8.116], [3.535, 7.174, 1.728]], "Te": [[2.76, 5.803, 5.963], [8.726, 4.761, 9.106], [8.389, 1.734, 12.079], [11.744, 10.72, 1.083], [12.548, 4.122, 12.015], [6.555, 13.901, 0.181], [4.86, 13.435, 10.67], [14.344, 11.641, 4.207], [14.194, 10.278, 9.488], [1.972, 5.818, 11.79], [2.456, 13.754, 1.989]]}}, "run_times": ["melt and quench on a learned NEP in LAMMPS, and an anneal on PET-MAD-S 1.6, 6 runs (99 to 101 atoms): 1,042 to 1,089 s each on 4 vCPUs (Intel Xeon).", "r²SCAN+rVV10 relaxation in VASP, 6 runs (99 to 101 atoms): 309 to 1,557 s each on 16 vCPUs (AMD EPYC, Intel Xeon).", "r²SCAN response to a field in VASP, 4 runs (99 to 101 atoms): 1,604 to 5,087 s each on 16 vCPUs (AMD EPYC, Intel Xeon).", "r²SCAN+rVV10 elastic constants in VASP, 6 runs (99 to 101 atoms): 659 to 1,147 s each on 16 vCPUs (AMD EPYC, Intel Xeon).", "HSE06 levels in VASP, 4 runs (99 to 101 atoms): 157 to 279 s each on 16 vCPUs (AMD EPYC, Intel Xeon).", "r²SCAN optical spectrum in VASP, 4 runs (99 to 101 atoms): 375 to 502 s each on 16 vCPUs (AMD EPYC, Intel Xeon).", "r²SCAN+rVV10 force constants in VASP, 3 runs (99 to 101 atoms): 551 to 2,365 s each on 16 vCPUs (AMD EPYC)."]}